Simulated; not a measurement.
{"formula": "HfZrZn2", "space_group": "P4/mmm", "property": "electric field gradients and quadrupole couplings", "method": {"name": "r²SCAN", "program": "dft", "known_error": "In our tests on 74 crystals, 83 quadrupole couplings of various elements lay typically 10% from the measured ones, and within 25% four times in five, though small ones can be far off."}, "notes": ["The gradients are for atoms at rest. Vzz is the tensor's principal value of largest size. A coupling is the size of eQVzz/h, for the isotope's tabulated quadrupole moment Q (Stone, IAEA, INDC(NDS)-0833, 2021).", "Spin–orbit coupling is left out, which can move the gradients at and beside Hf. In our tests it moved some heavy elements' by next to nothing, and Bi's in Bi₂Se₃ by over half."], "caution": "Some of these results are doubtful; see the notes after them.", "structure": {"cell": {"a": 3.299, "c": 6.613}, "sites": [["Hf", "1a", 0, 0, 0], ["Zr", "1b", 0, 0, 0.5], ["Zn", "2h", 0.5, 0.5, 0.2428]], "relaxed_in": "r²SCAN", "starting_structure": "a calculated one from the Alexandria database"}, "values": {"sites": {"Hf": {"Vzz_1e21_V_per_m2": 1.78, "asymmetry": 0.0, "isotope": "177Hf", "quadrupole_coupling_size_MHz": 145, "highest_NQR_line_MHz": 31.0}, "Zr": {"Vzz_1e21_V_per_m2": -0.78, "asymmetry": 0.0, "isotope": "91Zr", "quadrupole_coupling_size_MHz": 3.31, "highest_NQR_line_MHz": 0.994}, "Zn": {"Vzz_1e21_V_per_m2": 0.01}}}, "ground_state": {"method": "r²SCAN", "program": "dft", "energy_above_hull_meV_per_atom": 15, "magnetic_order": "none"}, "notes_on_the_results": {"notes": ["At Hf and Zr, a coarser mesh of k-points may change the gradient by up to a quarter, or by 0.04 × 10²¹ V/m² where it is small.", "At Zn the asymmetry comes out as 0.00, with Vzz along c, and 67Zn's coupling and highest NQR line as 0.022 and 0.007 MHz. Only Vzz is given as a value, and it shows only that the gradient is near zero, since in a metal so small a one may be mostly the k-mesh's noise."]}, "run_times": {"this_property": ["r²SCAN single point with electric field gradients (4 atoms, 13,824 k-points): 22 s on 16 vCPUs (AMD EPYC).", "r²SCAN single point with electric field gradients (4 atoms, 5,408 k-points): 29 s on 4 vCPUs (AMD EPYC).", "Together these used 7.8 vCPU-minutes."]}}